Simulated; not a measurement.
{"formula": "Ba7TiN6", "space_group": "Pbcn", "property": "effective masses", "method": {"name": "r²SCAN without spin–orbit coupling or phonons, as the bare bands' conductivity masses, averaged over each edge's carriers at 300 K", "program": "The DFT code and BoltzTraP2 26.3.1", "known_error": "We have no test on bands as narrow as its holes', whose masses depend strongly on the functional, and whose real carriers often hop as small polarons, while in our tests the electrons' masses of 12 semiconductors were 8% off HSE06's."}, "notes": ["A carrier's mass is the harmonic mean over directions.", "The distance to the next band is the least at one k-point, among the states within 0.1 eV of the edge.", "The remaining notes are on the crystal's structure and ground state.", "The gap in r²SCAN is typically 20 to 30% too narrow, by our tests."], "values": {"electron_mass_mₑ": 1.1, "electron_masses_by_direction_mₑ": {"along c": 0.64, "along a": 1.4, "along b": 2.2}, "electron_density_of_states_mass_mₑ": 1.0, "effective_density_of_conduction_states_at_300_K_per_cm3": 2.6e+19, "conduction_bottom_at": "Γ", "distance_to_the_next_conduction_band_eV": 0.06, "hole_mass_mₑ": 3.5, "hole_masses_by_direction_mₑ": {"along b": 2.0, "along c": 5.0, "along a": 6.1}, "hole_density_of_states_mass_mₑ": 3.9, "effective_density_of_valence_states_at_300_K_per_cm3": 1.9e+20, "valence_top_at": "Γ", "distance_to_the_next_valence_band_eV": 0.0}, "structure": {"cell": {"a": 12.416, "b": 6.988, "c": 14.448}, "sites": [["Ba", "4c", 0, 0.0716, 0.25], ["Ba", "8d", 0.0338, 0.2424, 0.5201], ["Ba", "8d", 0.212, 0.4018, 0.1251], ["Ba", "8d", 0.2312, 0.3309, 0.8722], ["Ti", "4c", 0, 0.5788, 0.25], ["N", "8d", 0.0522, 0.419, 0.3507], ["N", "8d", 0.1177, 0.253, 0.7102], ["N", "8d", 0.1637, 0.1036, 0.0008]], "relaxed_in": "r²SCAN", "starting_structure": "a calculated one from the Materials Project"}, "ground_state": {"method": "r²SCAN", "program": "dft", "energy_above_hull_meV_per_atom": 35, "magnetic_order": "none"}, "run_times": {"this_property": ["r²SCAN single point with band energies, 6 runs (56 atoms, 8 k-points): from 26 s (bands at 5 k-points) to 5.7 min (bands at 320 k-points) on 16 vCPUs (Intel Xeon), summing to 17 min.", "BoltzTraP2, band interpolation and Boltzmann transport (56 atoms, 24 bands, 340 irreducible k-points): 12 s on 4 vCPUs (Intel Xeon).", "Together these used 4.7 vCPU-hours."]}}